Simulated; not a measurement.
{"formula": "SrIn2S4", "space_group": "Fddd", "property": "point defect", "of": {"defect": "La on Sr's site", "site": ["Sr", "8a", 0.125, 0.125, 0.125]}, "method": {"name": "r²SCAN+rVV10 supercell at one k-point, searched from several starting structures in PBEsol, corrected for its size, and set against HSE06's band edges", "program": "VASP 6.6.1, with our DFT code for the band edges and the permittivity, and pydefect 0.10.1 for the correction"}, "notes": ["Charges from +1 to −1 were calculated, in a supercell of 56 atoms whose images lie 12.3 Å apart. There, at one mean-value k-point, away from Γ, VASP relaxed 14 defect structures with PBEsol, and then, with r²SCAN+rVV10, the best at each charge that the defect held. A relaxation stops, often at its first step in the second functional, once it is predicted to gain under 4 meV more in the first or 8 meV in the second, and that gain is counted. One that runs out of steps may have up to 50 meV left. The size correction (after Kumagai and Oba) uses a static permittivity of 8.1 to 10.9 by axis. Of three sites it is on the one that is lowest at a charge of +1, by 0.01 and 0.01 eV in PBEsol. Its other charges were started only there, and on another site its levels may differ.", "The remaining notes are on the crystal's structure and ground state.", "The gap in r²SCAN+rVV10 is typically 20 to 30% too narrow, by our tests."], "caution": "Some of these results are doubtful; see the notes after them.", "structure": {"origin_choice": 2, "cell": {"a": 13.066, "b": 20.901, "c": 21.098}, "sites": [["Sr", "8a", 0.125, 0.125, 0.125], ["Sr", "8b", 0.125, 0.125, 0.625], ["Sr", "16f", 0.125, 0.3717, 0.125], ["In", "32h", 0.0911, 0, 0.9464], ["In", "32h", 0.1242, 0.2507, 0.488], ["S", "32h", -0.0011, 0.0895, 0.9997], ["S", "32h", 0.006, 0.0016, 0.1565], ["S", "32h", 0.0014, 0.0888, 0.5], ["S", "32h", 0.0182, -0.0014, 0.6628]], "relaxed_in": "r²SCAN+rVV10", "starting_structure": "a measured one from the Crystallography Open Database"}, "values": {"host_band_gap_eV": 3.22, "stable_charges": [1, 0], "further_charges_may_be_stable": true, "transition_levels": [{"charges": "+1/0", "above_valence_band_eV": null, "below_conduction_band_eV": null}], "formation_energy_with_fermi_level_at_valence_band_top_eV": {"+1": -1.83, "0": null}, "formation_energy_with_fermi_level_in_mid_gap_eV": -0.22, "growth_for_these_energies": {"favours_the_defect": "most", "chemical_potentials_from_elements_at_0_K_eV": {"La": -4.86, "Sr": -4.18}, "in_equilibrium_with": ["solid In₂S₃ from the Materials Project", "solid InS from the Materials Project", "solid La₃InS₆ from the Materials Project"]}, "unpaired_electrons": {"+1": 0, "0": 1}}, "ground_state": {"method": "r²SCAN+rVV10", "program": "our DFT code", "energy_above_hull_meV_per_atom": 0, "magnetic_order": "none"}, "notes_on_the_results": {"notes": ["Aligned by the mean electrostatic potential, HSE06's valence-band top lies 0.39 eV below r²SCAN+rVV10's, and its conduction-band bottom 0.17 eV above r²SCAN+rVV10's, whose gap is 2.66 eV with the supercell's settings. Unless it is said below, a deep level stays put while those edges move, so its depth changes by that edge's shift.", "It isn't known whether the defect can turn negative.", "At a charge of +1, it has 8 S at 3.02 to 3.10 Å, where Sr had 8 S at 3.08 to 3.20 Å. At a charge of 0 the defect has the localised electron. 36% of its orbital is on one In, with 35% in all on three S nearby. The In's 4 bonds to S, of 2.42 to 2.53 Å, lengthen by between 0.13 and 0.17 Å. The In moves 0.24 Å relative to those neighbours.", "The following capture's numbers are only for information, and aren't settled, since the energy of one of its two charges isn't. At a charge of 0 the defect can capture a hole from the valence-band top, which frees 2.84 eV. The atoms then move, by 4.1 amu^½ Å in mass-weighted distance, and give 0.67 eV to phonons, so the emission peaks at 2.17 eV. Of that relaxation, 0.16 eV is the correction for the cell's size, mostly for the ions' polarisation beyond it. The motion and its forces are only those within the cell. By the forces that set off that motion, the phonons' mean energy is 27 meV, and so the Huang–Rhys factor is 24. That makes the band 0.32 eV wide at half its height in the cold, and 0.46 eV at 300 K. The two states' parabolas cross 1.8 eV up, which is the classical barrier to capture without light. Any error in HSE06's gap passes into these energies.", "Where La has a partly filled d or f shell, its levels are less sure, since r²SCAN misplaces such a shell. At a charge of −1 the extra electrons spread widely from each of the search's usual starting structures that settled in PBEsol, whose conduction band lies too low. So four distorted starting structures were relaxed again at a k-point where that band lies 0.25 eV higher. The lowest structure that kept those electrons localised gave no such state back at the usual k-point, with its atoms held. A DX centre isn't ruled out.", "At a charge of 0 the electron is loosely trapped. In our tests such ones came out up to 1.1 eV deeper than in HSE06, so that charge's energy and levels aren't settled.", "These numbers aren't settled, and are only for information. With the Fermi level at the valence-band top, the formation energy came out at 1.01 eV at a charge of 0. A localised carrier's energy is from an orbital of the distorted cell without it, and moves with its band edge from r²SCAN to HSE06. Counted from the valence-band top, the runs put the level (+1/0) at 2.84 eV.", "With the Fermi level less than 1.83 eV above the valence-band top its energy is below zero, so it would form until it had pushed the Fermi level back.", "Only the nearest neighbours are listed, so longer bonds may be left out. HSE06 often makes so wide a gap too narrow, by a few tenths of an eV or, in the widest, by over 2 eV, so levels may lie further from one edge or both than is given, and one just inside the true gap may be missed. The edges' error also passes into the formation energies of charged states, and of those with a shallow or localised carrier."], "on_the_method": {"known_error": "Twenty donors' levels were 0.15 eV from measured ones on average, but the seven deeper than 0.1 eV were 0.4 off and the worst 1.4; formation energies were 0.5 eV off for Schottky and Frenkel pairs, nearly all in halides, and a like calculation of neutral oxygen vacancies was 0.8 eV off."}}, "run_times": {"this_property": ["Our DFT code, r²SCAN single point, 2 runs (56 atoms): 15 s (2×2×2 k-mesh) and 24 s (3×3×3 k-mesh) on 16 vCPUs (AMD EPYC).", "Our DFT code, r²SCAN single point with band energies, 2 runs (56 atoms, 2×2×2 k-mesh): 33 s (bands at 11 k-points) and 68 s (bands at 36 k-points) on 16 vCPUs (AMD EPYC).", "Our DFT code, HSE06 single point with band energies (56 atoms, 4 k-points, bands at 2 k-points): 4.2 min on 32 vCPUs (AMD EPYC).", "Our DFT code, r²SCAN single point with band energies (56 atoms, 3×3×3 k-mesh, bands at 4 k-points): 26 s on 16 vCPUs (AMD EPYC).", "Our DFT code, r²SCAN DFPT Γ-point phonons, permittivity and Born charges with their ground state (56 atoms, 16 k-points, further k-points of its own for the field's response): 10 min on 16 vCPUs (AMD EPYC).", "pydefect, finite-size charge corrections, 23 runs: 2 to 5 s each on 4 vCPUs, summing to 63 s.", "Its runs, timed or not, include those on the perfect crystal, and any on an element, but not those behind its hull of competing phases."]}}